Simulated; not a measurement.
{"formula": "La6Bi3Sb2Te", "space_group": "C2/m", "property": "orbital make-up of the electronic states", "method": {"name": "r²SCAN+rVV10, with Löwdin's projections of the states", "program": "our DFT code", "known_error": "In our tests on 61 crystals, our DFT code and VASP agreed within 0.05 eV on a centre and 1 point on a share nine times in ten, but another choice of orbitals often changes a share by 10 to 60% of itself, and typically moves a centre by 0.1 eV, or by 0.3 for an early metal's d and 0.7 for a metal's p."}, "notes": ["Our DFT code projects the states on free atoms' orbitals, made orthogonal by Löwdin's method, and our own script averages over energy, so counts and shares are approximate.", "A shell's centre is the mean energy of the middle 80% of its filled states, over all its element's atoms, and its marks are the means around their 10% and 90% points. Its count includes its share of the bonds, so a formally empty shell has one too.", "Energies are from the Fermi level, and states are counted down to −12 eV, or −17 for La 5d, Bi 6s, Bi 6p, Sb 5s, Sb 5p, Te 5s and Te 5p. A shell may have gaps between its marks, so its centre is a mean and needn't be a level. Weight in a distant band can pull a mark far out, and the centre too.", "Densities of states are of both spins, and are converged to about 5%, except beside narrow peaks and in dips. Those at the Fermi level are averaged over about 0.1 eV, so beside a steep edge they take in its tail.", "The rest of the states lies in shells that aren't named, such as most elements' outer s, or in no orbital, as between the atoms. Most metals' empty p shells aren't projected on, so their neighbours' counts and shares take in part of that weight.", "The d shell of La is wide enough to take in part of the neighbours' states, so its weight in the filled states and at the Fermi level can be too high.", "The f shell of La is empty in the free atom, so its count is mixed in from other states, and its weight in the filled states and at the Fermi level depends much on the projection.", "These states are calculated without spin–orbit coupling, which would split Bi 6p, Sb 5p and Te 5p."], "values": {"filled_shells": {"La 5d": {"electrons_per_atom": 2.0, "centre_eV": null, "lower_mark_eV": null, "upper_mark_eV": -1.1}, "La 4f": {"electrons_per_atom": 0.2, "centre_eV": -1.74, "lower_mark_eV": -4.2, "upper_mark_eV": -0.7}, "Bi 6s": {"electrons_per_atom": 1.6, "centre_eV": -10.65, "lower_mark_eV": -10.8, "upper_mark_eV": -10.5}, "Bi 6p": {"electrons_per_atom": 3.7, "centre_eV": -2.09, "lower_mark_eV": -3.1, "upper_mark_eV": -1.3}, "Sb 5s": {"electrons_per_atom": 1.5, "centre_eV": -9.04, "lower_mark_eV": -9.2, "upper_mark_eV": -8.9}, "Sb 5p": {"electrons_per_atom": 3.8, "centre_eV": -2.24, "lower_mark_eV": -3.2, "upper_mark_eV": -1.4}, "Te 5s": {"electrons_per_atom": 1.6, "centre_eV": -11.96, "lower_mark_eV": -12.0, "upper_mark_eV": -11.8}, "Te 5p": {"electrons_per_atom": 4.5, "centre_eV": -3.72, "lower_mark_eV": -4.2, "upper_mark_eV": -2.5}}, "states_at_the_fermi_level_per_eV_per_atom": 0.24, "mean_states_per_eV_per_atom_in_ranges_from_the_fermi_level": {"−1.5 to 0 eV": 0.28, "−0.3 to 0 eV": 0.19, "0 to 0.3 eV": 0.34, "0 to 1.5 eV": 0.92}, "shares_at_the_fermi_level_percent": {"La 5d": 74, "La 4f": 10, "Bi 6p": 7, "Sb 5p": 4, "Te 5p": 1, "the rest": 4}, "states_at_the_fermi_level_per_eV_per_atom_of_its_element": {"La 5d": 0.35, "La 4f": 0.048, "Bi 6s": 0.001, "Bi 6p": 0.063, "Sb 5s": 0.001, "Sb 5p": 0.056, "Te 5s": 0.001, "Te 5p": 0.037}}, "structure": {"cell": {"a": 20.228, "b": 4.646, "c": 9.282, "beta": 103.2}, "sites": [["La", "4i", 0.1681, 0, 0.0809], ["La", "4i", 0.1682, 0, 0.5874], ["La", "4i", 0.4986, 0, 0.2461], ["Bi", "2a", 0, 0, 0], ["Bi", "4i", 0.3347, 0, 0.6663], ["Sb", "4i", 0.3339, 0, 0.1679], ["Te", "2c", 0, 0, 0.5]], "relaxed_in": "r²SCAN+rVV10", "starting_structure": "a calculated one from the Alexandria database"}, "ground_state": {"method": "r²SCAN+rVV10", "program": "our DFT code", "energy_above_hull_meV_per_atom": 4, "magnetic_order": "none"}, "notes_on_the_results": {"notes": ["Part of La 5d lies far down, among the s bands, which pull its lower mark down to −7.5 eV, and can pull its centre too, which comes out at −2.51 eV, so neither is given as a value.", "Within 1.5 eV of the Fermi level the density of states, per eV and atom and averaged over about 0.1 eV, is highest (4.36) at the upper end of that range. Within 1.5 eV of the Fermi level it is lowest (0.050) at −0.60 eV."]}, "run_times": {"this_property": ["Our DFT code, r²SCAN+rVV10 single point with density of states (12 atoms, 256 k-points, 1,800-point k-mesh for the density of states): 2.4 min on 16 vCPUs (AMD EPYC)."]}}